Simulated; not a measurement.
{"formula": "Ag3Ga2", "space_group": "Pnma", "property": "relaxed structure and formation energy", "method": {"name": "r²SCAN", "program": "dft", "known_error": "On alloys and other crystals with few anions or none in our tests, it missed measured formation enthalpies by 0.05 eV per atom and volumes by 1.5% on average. Its competing phases and elements may have used any of our builds. Put on one zero, their energies agreed within 0.13 meV per atom in nine of ten, but about one magnetic run in fifty ended in another state."}, "notes": ["DFT took every step of the relaxation. No distortion of lower symmetry was looked for, except any that an order of spins or orbitals brings, so the crystal may be unstable against one.", "The hull is built from a list of measured and predicted phases of these elements, in the same method. Most of those were relaxed by a learned potential and then loosely by DFT, which in a few left the potential's cell as it was.", "In our tests the cohesive energies of 22 transition metals missed by 0.4 eV per atom on average, and a compound carries its elements' errors in proportion.", "The states at the Fermi level are averaged over about 0.1 eV.", "A label such as Ag1 counts that element's sites, in the structure's order.", "The formation energy is relative to fcc Ag and α-Ga.", "Our list of phases has no other structure of this formula, so none was compared."], "caution": "Some of these results are doubtful; see the notes after them.", "structure": {"cell": {"a": 10.903, "b": 2.856, "c": 11.307}, "sites": [["Ag", "4c", 0.0317, 0.25, 0.1085], ["Ag", "4c", 0.1791, 0.25, 0.7711], ["Ag", "4c", 0.4034, 0.25, 0.0619], ["Ga", "4c", 0.2892, 0.25, 0.4807], ["Ga", "4c", 0.4227, 0.25, 0.8108]], "relaxed_in": "r²SCAN", "before_relaxation": {"source": "a calculated one from the Alexandria database", "space_group": "Pnma", "cell": {"a": 11.344, "b": 3.024, "c": 10.623}, "sites": [["Ag", "4c", 0.0114, 0.25, 0.114], ["Ag", "4c", 0.1872, 0.25, 0.784], ["Ag", "4c", 0.4069, 0.25, 0.0702], ["Ga", "4c", 0.2917, 0.25, 0.5176], ["Ga", "4c", 0.4181, 0.25, 0.8126]]}}, "values": {"formation_energy_eV_per_atom": 0.064, "energy_above_hull_meV_per_atom": 75, "cohesive_energy_eV_per_atom": 2.79, "band_gap_eV": 0.0, "states_at_fermi_level_per_eV_per_atom": 0.3, "unenhanced_sommerfeld_coefficient_mJ_per_K2_per_mol_of_atoms": 0.71, "density_g_per_cm3": 8.73, "volume_Å3_per_atom": 17.61, "magnetic_order": "none", "dimensions_of_bonding": 3, "is_polar": false, "nearest_neighbours_Å": {"Ag–Ga": 2.69}, "neighbours": {"Ag1": "5 Ga (2 at 2.74, 2 at 2.82 and 1 at 2.83 Å) and 6 Ag (2 at 2.86, 2 at 2.92 and 2 at 3.03 Å)", "Ag2": "5 Ga (4 at 2.69 to 2.94 and 1 at 3.50 Å) and 6 Ag (2 at 2.86, 2 at 2.91 and 2 at 3.03 Å)", "Ag3": "5 Ga (2 at 2.70, 2 at 2.78 and 1 at 2.85 Å) and 6 Ag (2 at 2.86, 2 at 2.90 and 2 at 2.91 Å)", "Ga1": "8 Ag (7 at 2.70 to 2.83 and 1 at 3.50 Å) and 4 Ga (2 at 2.86 and 2 at 3.33 Å)", "Ga2": "7 Ag at 2.69 to 2.94 Å and 4 Ga (2 at 2.86 and 2 at 3.33 Å)"}, "lowest_mixture_of_other_formulas": [{"formula": "Ag3Ga", "space_group": "R3", "share_of_atoms": 0.8, "formation_energy_eV_per_atom": -0.014, "structure_is_by_analogy": true}, {"formula": "Ga", "share_of_atoms": 0.2}], "energy_above_that_mixture_meV_per_atom": 75, "lower_form_from_a_second_start": {"space_group": "Pnma", "cell": {"a": 12.386, "b": 3.003, "c": 9.32}, "sites": [["Ag", "4c", -0.0254, 0.25, 0.1261], ["Ag", "4c", 0.2306, 0.25, 0.8615], ["Ag", "4c", 0.3551, 0.25, 0.1173], ["Ga", "4c", 0.3327, 0.25, 0.6047], ["Ga", "4c", 0.454, 0.25, 0.8629]]}}, "notes_on_the_results": {"notes": ["The crystal's relaxation moved far from the starting structure.", "Started from a learned potential's guess instead, DFT relaxes the crystal into another form, with space group Pnma and 17.34 Å³ per atom, which is 30 meV per atom lower, and which the energy above the hull doesn't count.", "Neighbours in that form: Ag1 has 5 Ga (1 at 2.78, 2 at 2.81 and 2 at 2.83 Å) and 7 Ag at 2.81 to 3.00 Å [anticuboctahedron]. Ag2 has 4 Ga (1 at 2.71, 1 at 2.77 and 2 at 2.83 Å) and 7 Ag at 2.84 to 3.00 Å. Ag3 has 5 Ga (1 at 2.67, 2 at 2.77 and 2 at 2.81 Å) and 6 Ag at 2.81 to 3.00 Å. Ga1 has 8 Ag at 2.71 to 2.83 Å and 3 Ga (1 at 2.84 and 2 at 3.00 Å). Ga2 has 6 Ag (1 at 2.67, 1 at 2.77 and 4 at 2.81 Å) and 5 Ga (1 at 2.84, 2 at 3.00 and 2 at 3.18 Å).", "The other values and the later notes are of the crystal, and not of that form.", "No lower state came from starting with parallel spins."]}, "run_times": {"relaxation_and_ground_state": ["The learned potential PET-MAD, first guess at the structure, which DFT may not use (20 atoms): 10 s on 4 vCPUs (AMD EPYC).", "r²SCAN single point, 4 runs (20 atoms): from 29 s (108 k-points, light settings) to 50 s (28 k-points, spin-polarised) on 4 vCPUs (Intel Xeon), summing to 2.7 min.", "r²SCAN single point, 6 runs (20 atoms): from 17 s (108 k-points, spin-polarised, light settings) to 27 s (288 k-points) on 16 vCPUs (Intel Xeon), summing to 2.2 min.", "r²SCAN relaxation, 5 runs (20 atoms): from 19 s (40 k-points, 6 steps) to 2.8 min (288 k-points, 14 steps) on 16 vCPUs (Intel Xeon), summing to 5.7 min.", "r²SCAN single point with band energies (20 atoms, 126 k-points, bands at 147 k-points): 71 s on 16 vCPUs (Intel Xeon).", "Together these used 2.6 vCPU-hours."]}}